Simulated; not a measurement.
{"formula": "BaSrSb2", "space_group": "Cm", "property": "band gap", "method": {"name": "HSE06, without phonons or spin–orbit coupling, but for the values that name the coupling", "program": "dft", "known_error": "In our tests HSE06 closed several narrow gaps, of up to 0.3 eV, and an optical one of 0.75 eV. A zero can also be false where the real crystal has a lower symmetry."}, "caution": "The crystal's structure or ground state is in some doubt; see the notes after the results.", "structure": {"cell": {"a": 12.438, "b": 4.753, "c": 5.118, "beta": 100.56}, "sites": [["Ba", "2a", 0, 0, 0], ["Sr", "2a", 0.253, 0, 0.4894], ["Sb", "2a", 0.5336, 0, 0.5316], ["Sb", "2a", 0.7242, 0, 0.9464]], "relaxed_in": "r²SCAN+rVV10", "starting_structure": "a calculated one from the Alexandria database"}, "values": {"band_gap_eV": 0.0, "band_gap_with_spin_orbit_eV": 0.0}, "ground_state": {"method": "r²SCAN+rVV10", "program": "dft", "energy_above_hull_meV_per_atom": 86, "band_gap_eV": 0.0, "band_gap_with_spin_orbit_eV": 0.0, "magnetic_order": "none"}, "notes_on_the_results": {"notes": ["The valence and conduction bands overlap, by at least 0.26 eV.", "When HSE06 is made self-consistent with spin–orbit coupling, any gap is still under 0.05 eV.", "The remaining notes are on the crystal's structure and ground state.", "Another structure of this formula, one from OQMD in space group P-62m, lies 72 meV per atom below the crystal."]}, "run_times": {"this_property": ["HSE06 single point with band energies (4 atoms, 120 k-points, bands at 4 k-points): 26 s on 16 vCPUs (Intel Xeon).", "HSE06+SOC single point with band energies (4 atoms, 120 k-points, bands at 2 k-points): 3.1 min on 16 vCPUs (Intel Xeon).", "Together these used 57 vCPU-minutes."]}}